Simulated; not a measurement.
{"conductor": "CoSi (B20)", "space_group": "P2_13 (198)", "shape": "a free-standing wire along [110]", "atoms_in_the_bare_cut's_repeat": "Co7Si7", "nominal_diameter_nm_at_r²SCAN's_lattice": 0.55, "series": ["The wires of CoSi (B20) along [110]"], "about": "The ballistic conductance counts the channels that are open along the current, with the atoms at rest. It's the most that this perfect periodic structure could pass, with ideal contacts, and isn't a resistivity: a real line conducts far less once it's longer than a mean free path, and roughness can scatter its surface's states most.", "method": "Plane-wave PAW DFT in VASP, in r²SCAN, PBEsol and RPBE, at 450 eV, with the datasets Si and Co, about 11 Å of vacuum and no dipole correction. The structure is r²SCAN's, and in PBEsol and RPBE it's scaled evenly to that method's own bulk volume, without being relaxed again. The self-consistent run, which gives the work function, has a Gaussian smearing of 0.06 eV, and k-points that span 60 Å or more. In its fixed potential we took the bands and their slopes at 39 k-points in r²SCAN, on a mesh that is 3 times as fine near the Fermi level. Our own script then continued each level linearly across its cell of that mesh, found the chemical potential at 300 K, and averaged the number of open channels over the electrons' energies. The bulk's values are calculated likewise, along the same direction. The nominal diameter and cross-section are those of a cylinder that holds the conductor's atoms at the bulk's mean volume for an atom. The excess energy is at 0 K, over as much of the bulk crystal as its atoms make. 1 fΩ m² is 10⁻¹⁵ Ω m², and one quantum is 77.5 µS.", "structure_found_by": "Of the round cuts of about this diameter through the crystal, we took the one that breaks the fewest bonds for its girth and keeps near the formula, by a count of bonds and not by DFT. It keeps r²SCAN's bulk lattice along its axis, in the shortest repeat. PBEsol relaxed all its atoms, both as cut and from a shaken start with no symmetry. The shaken one ended no lower, to within 6 meV, so r²SCAN then relaxed the other. Longer repeats and other packings weren't searched, so it needn't be the lowest form, and a real wire might reconstruct or break up. r²SCAN's relaxation has 0.1 eV of smearing, and k-points that span 40 Å or more. With those it also tried a start with parallel moments and one with mixed signs. The cell is 1.105 eV lower with moments, so it was relaxed again with them, and the other methods start from those. Each method's final run also started from larger moments, whose state is taken, with no further relaxation, if it's over 3 meV lower. r²SCAN was also searched again with its final run's settings, from parallel and mixed moments, and the lowest settled state is taken if it's over 3 meV lower, in that method alone and with no further relaxation. Another magnetic order may be lower still.", "tests": "Our sums gave free electrons' exact conductance within 1% in one, two and three dimensions, but they can miscount at a node or a small gap, usually upwards, unless the mesh there is very fine. Several metals' bulk conductances are within about 1% of those that a second code, our DFT code, gave by another method, and CoSi's and CuAl2's within 3%. A finer mesh moved most tested bulks' by at most about 1%. In six wires, of Cu, Ru, Mo, NiAl, CoSi and NbAs, a cutoff of 600 eV, 5 Å more vacuum or denser k-points in the self-consistent run moved r²SCAN's conductance by at most 1.3%, its excess energy by 0.2% and its work function by 0.09 eV (2%). Two other settings matter more. ", "lab_check": "The conductance hasn't been checked against measurements. The work functions missed our check, on 24 clean faces of ten elements, in films of 1.5 nm or more, against Derry, Kern and Worth's recommended values (as arXiv:1902.07811 quotes them). On average r²SCAN's were 0.28 eV (5.9%) off, PBEsol's 0.20 eV (4.2%) and RPBE's 0.41 eV (8.7%), mostly too low, where our mark was 5%. Their changes between faces were 38 to 43% off, against a mark of 35%, though about 89% had the right sign.", "doubts": ["Some of these results are doubtful; see the notes after them."], "results": {"r²SCAN": {"ballistic_conductance_along": {"[110]": {"in_quanta_of_2e2_over_h": 0.0776, "per_area_of_the_cross_section_per_fOhm_m2": 0.0253, "the_bulk's_per_fOhm_m2": 0.0659, "over_the_bulk's": 0.384, "quanta_with_the_chemical_potential_shifted_by_eV": {"-0.2": 1.59, "-0.1": 0.637, "+0.1": 0.775, "+0.2": 1.59}, "conductivity_over_the_bulk's_if_all_states_had_one_lifetime": 0.416}}, "gap_eV": 0.18, "density_of_states_at_the_chemical_potential_per_eV_and_atom_of_the_conductor": 0.047, "the_bulk's_density_of_states": 0.141, "work_function_eV": 4.61, "excess_energy_eV_per_atom": 1.202, "excess_energy_per_nominal_surface_J_m2": 2.52, "moments_in_the_atoms'_spheres_muB": {"least": -0.04, "most": 1.77, "sum": 8.77}}, "PBEsol": {"lengths_scaled_by": 1.0007, "ballistic_conductance_along": {"[110]": {"in_quanta_of_2e2_over_h": 1.33, "per_area_of_the_cross_section_per_fOhm_m2": 0.434, "the_bulk's_per_fOhm_m2": 0.0761, "over_the_bulk's": 5.7, "quanta_with_the_chemical_potential_shifted_by_eV": {"-0.2": 1.66, "-0.1": 2.03, "+0.1": 1.25, "+0.2": 0.999}, "percent_in_the_up_spin": 44, "conductivity_over_the_bulk's_if_all_states_had_one_lifetime": 6.76}}, "density_of_states_at_the_chemical_potential_per_eV_and_atom_of_the_conductor": 1.04, "the_bulk's_density_of_states": 0.159, "work_function_eV": 4.62, "excess_energy_eV_per_atom": 1.387, "excess_energy_per_nominal_surface_J_m2": 2.9, "moments_in_the_atoms'_spheres_muB": {"least": -0.02, "most": 1.47, "sum": 6.14}}, "RPBE": {"lengths_scaled_by": 1.0161, "ballistic_conductance_along": {"[110]": {"in_quanta_of_2e2_over_h": 1.24, "per_area_of_the_cross_section_per_fOhm_m2": 0.392, "the_bulk's_per_fOhm_m2": 0.0755, "over_the_bulk's": 5.19, "quanta_with_the_chemical_potential_shifted_by_eV": {"-0.2": 1.5, "-0.1": 1.41, "+0.1": 0.97, "+0.2": 0.508}, "percent_in_the_up_spin": 54, "conductivity_over_the_bulk's_if_all_states_had_one_lifetime": 5.47}}, "density_of_states_at_the_chemical_potential_per_eV_and_atom_of_the_conductor": 1.03, "the_bulk's_density_of_states": 0.172, "work_function_eV": 4.43, "excess_energy_eV_per_atom": 1.088, "excess_energy_per_nominal_surface_J_m2": 2.21, "moments_in_the_atoms'_spheres_muB": {"least": -0.03, "most": 1.51, "sum": 6.73}}, "PBEsol+SOC": {"no_result": "It's magnetic in PBEsol, and we added spin–orbit coupling only where there are no moments."}}, "agreement_on_the_conductance_per_area": {"[110]": {"range_across_methods_as_percent_of_their_mean": 144, "it_is": "above the bulk's in some methods, and below it in others"}}, "inside_the_wire": {"about": "In r²SCAN.", "a_bond_joins_atoms_of_the_ideal_cut_within_A": 2.75, "percent_of_the_bulk's_bonds_lost": 43, "mean_change_in_a_bond's_length_percent": -0.4, "widest_distance_across_between_nuclei_A": 4.9, "percent_of_atoms_that_lost_a_bond": 100}, "structure_in_r²SCAN": {"repeat_A": [[6.199, 0.0, 0.0]], "currents'_directions": {"[110]": [1.0, 0.0, 0.0]}, "atoms_A": [["Si", 1.5, 3.461, 5.773], ["Co", 4.722, 4.787, 7.885], ["Si", 5.219, 4.131, 5.643], ["Co", 0.929, 3.913, 8.626], ["Co", 3.621, 2.709, 6.48], ["Co", 0.708, 5.45, 6.503], ["Si", 5.369, 2.561, 7.997], ["Si", 2.539, 5.482, 7.906], ["Si", 3.167, 3.231, 8.734], ["Co", 3.094, 5.09, 5.738], ["Co", 1.508, 1.991, 7.519], ["Si", 0.219, 6.105, 8.616], ["Si", 4.896, 6.461, 6.112], ["Co", -0.232, 2.027, 5.888]], "their_moments_muB": [-0.04, 0.44, -0.02, 1.51, 1.46, 0.79, -0.01, 0.03, 0.03, 1.44, 1.77, 0.05, 0.02, 1.32]}, "notes_on_the_results": {"doubts": ["An atom moved by 0.7 Å from the ideal cut, so this has partly rebuilt itself, and may no longer have the named faces or the crystal's packing.", "It has moments in r²SCAN, unlike the bulk in these runs. r²SCAN tends to overestimate a metal's moments, so they may be too large or spurious.", "In r²SCAN it has a gap, so only thermal carriers conduct, and their number is very unsure, as these functionals usually underestimate gaps. The work function is then counted from within that gap.", "In PBEsol the conductance changes by over half within 0.1 eV of the chemical potential, so a small error in the levels would move it much."]}, "run_times": ["r²SCAN relaxation of a bulk crystal, in VASP, 2 runs (8 atoms): 38 to 70 s each on 16 vCPUs (AMD EPYC).", "r²SCAN bands of a bulk crystal, in VASP (8 atoms): 986 s on 32 vCPUs (Intel Xeon).", "PBEsol relaxation of a bulk crystal, in VASP, 2 runs (8 atoms): 15 to 37 s each on 16 vCPUs (AMD EPYC).", "PBEsol bands of a bulk crystal, in VASP (8 atoms): 560 s on 32 vCPUs (AMD EPYC).", "RPBE relaxation of a bulk crystal, in VASP, 2 runs (8 atoms): 25 to 71 s each on 16 vCPUs (AMD EPYC).", "RPBE bands of a bulk crystal, in VASP (8 atoms): 476 s on 32 vCPUs (Intel Xeon).", "PBEsol bands with spin–orbit coupling of a bulk crystal, in VASP (8 atoms): 2,521 s on 32 vCPUs (AMD EPYC).", "PBEsol relaxation of a wire, in VASP, 2 runs (14 atoms): 154 to 285 s each on 32 vCPUs (AMD EPYC, Intel Xeon).", "r²SCAN relaxation of a wire, in VASP, 2 runs (14 atoms): 217 to 278 s each on 32 vCPUs (AMD EPYC).", "r²SCAN single point of a wire, in VASP, 5 runs (14 atoms): 172 to 425 s each on 32 vCPUs (AMD EPYC, Intel Xeon).", "r²SCAN relaxation of a wire, in VASP, which ended unfinished, 5 runs (14 atoms): 357 to 747 s each on 32 vCPUs (AMD EPYC).", "r²SCAN bands of a wire, in VASP (14 atoms): 874 s on 32 vCPUs (AMD EPYC).", "r²SCAN single point of a bulk crystal, in VASP (8 atoms): 284 s on 16 vCPUs (Intel Xeon).", "PBEsol bands of a wire, in VASP (14 atoms): 461 s on 32 vCPUs (AMD EPYC).", "PBEsol single point of a wire, in VASP (14 atoms): 181 s on 32 vCPUs (AMD EPYC).", "PBEsol single point of a bulk crystal, in VASP (8 atoms): 122 s on 16 vCPUs (Intel Xeon).", "RPBE bands of a wire, in VASP (14 atoms): 711 s on 32 vCPUs (AMD EPYC).", "RPBE single point of a wire, in VASP (14 atoms): 129 s on 32 vCPUs (AMD EPYC).", "RPBE single point of a bulk crystal, in VASP (8 atoms): 232 s on 16 vCPUs (AMD EPYC)."]}